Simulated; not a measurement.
{"material": "HfO2 with uncompensated vacancies on 1.56% of the O sites, as a (111) film at 0% biaxial strain", "wanted": "its permittivity, stiffness and piezoelectric constants", "series": ["HfO2 with n uncompensated anion vacancies, in a cell of 32 formula units, as a (111) film at 0% strain: the number n changes", "Fluorite oxides with 1 uncompensated anion vacancy, in a cell of 32 formula units, as a (111) film at 0% strain: the host changes", "HfO2 with 1 uncompensated anion vacancy, in a cell of 32 formula units, as a (111) film: the strain changes"], "method": "Plane-wave PAW DFT in our DFT code, at 0 K, in a neutral periodic cell of 32 formula units, Hf32O63, with a smooth cutoff centred at 570 eV (510 in HSE06). Structures were searched with the learned potential PET-MAD, and relaxed on the forces of r²SCAN+rVV10. Vacancies and guest anions are on the lowest sites that a search of each stress-free phase found. The search for the tetragonal phase leans against forms in which Hf and Zr lose their eighth bond, so such a form can lie lower. The film is a bulk cell with no surfaces, whose plane is held at this strain from the same composition's stress-free polar phase (positive is tensile). It can stretch and shear out of that plane. The other phases are clamped to that plane, each in the lowest of the orientations that fit it best. One that wasn't found may last in an orientation that fits less well. Values in r²SCAN, PBEsol and LDA are each relaxed again in that functional, on its own lattice. Gaps are between the last filled and the first empty level on four k-points that include Γ, after a search for lower electronic states, and HSE06's are on the r²SCAN+rVV10 structures. Optical permittivities and Born charges are by perturbation theory, on k-points that our DFT code refines. The ions' harmonic response, the stiffness and the Berry phases are by finite differences on the k-point (¼, ¼, ¼).", "definitions": "Permittivities are relative and at fixed strain, stiffnesses are at fixed field, and piezoelectric constants are the proper ones. All are those of one domain, with no part from moving walls, hopping defects or a change of phase. Axes 1, 2 and 3 are x, y and z, which lie along or near each cell's a, b and c. In the polar phase a is the long axis, and c points along the polarisation as counted from the fluorite structure. The tetragonal phase has a cell like the fluorite's, and its fourfold axis is that of its largest shift, which is usually a. d33f is along the normal of the film, with the plane across it clamped. A mean is a third of the trace. Stiffnesses are the slopes of the stress in the strained state, and C13 is that of σ3. The effective polar frequency is that at which one vibration with all the Born charges' strength would give the ions' part of the permittivity. The shifts are means along axis 3, for a field or a strain along it, and linearity is tested only there. Coordinations are Hoppe's effective ones.", "known_errors": ["Mean errors of r²SCAN+rVV10 against measurements at room temperature, with marks that were set beforehand: monoclinic and polar fluorites' static permittivity, 17% on 4 values (mark 25%); bulk yttria-stabilised zirconia's static permittivity, 21% on 4 values (mark 20%) and 44% on 1 change with doping, which misses; doped tetragonal and cubic films' static permittivity, 41% on 6 values (mark 25%), which misses; yttria-stabilised zirconia's optical permittivity, 9% on 1 value (mark 10%).", "For HfO2 and its alloys alone, the sizes were off by these amounts: static permittivity −31 to +145% (8 values).", "For ZrO2 and its alloys alone, the sizes were off by these amounts: static permittivity −11 to +27% (6 values); optical permittivity +9% (1 value).", "Laboratories differ by up to about half on these permittivities. Stiffnesses, piezoelectric constants, strained films and uncompensated vacancies weren't checked against measurements.", "Against denser k-meshes, in one or two doped cells, the semilocal permittivities, stiffnesses and e33 moved by 0.2% at most, and the shears' e by under 2%, but the one k-point splits tetragonal HfO2's two equal principal values by up to 6%.", "In 16 polar cells VASP, along our DFT code's patterns of shifts, differed on average by 2.9% in the ions' part of ε33, 3.7% in e33 and 0.6% in C33.", "In 3 doped hafnias, the standard deviation between two or three quasi-random arrangements was 0 to 2% in the monoclinic phase's mean static permittivity, 1 to 5% in the polar one's, 18 to 39% in the tetragonal one's and 7 to 43% in e33.", "In 5 doped zirconias, the standard deviation between two or three quasi-random arrangements was 0 to 1% in the monoclinic phase's mean static permittivity, 1 to 10% in the polar one's, 2 to 7% in the tetragonal one's and 3 to 32% in e33."], "doubts": ["Some of these results are doubtful; see the notes after them."], "phases": {"polar orthorhombic (Pca2₁)": {"mean_static_permittivity": {"r²SCAN+rVV10": 21.0, "r²SCAN": 21.7, "PBEsol": 22.3, "LDA": 21.2}, "static_permittivity_normal_to_the_film": {"r²SCAN+rVV10": 21.1, "r²SCAN": 21.8, "PBEsol": 22.5, "LDA": 21.3}, "static_permittivity_11_22_33": {"r²SCAN+rVV10": [18.8, 22.8, 21.4], "r²SCAN": [19.3, 23.7, 22.0], "PBEsol": [20.0, 24.7, 22.2], "LDA": [19.1, 23.5, 20.9]}, "mean_optical_permittivity": {"r²SCAN+rVV10": 4.9, "r²SCAN": 4.87, "PBEsol": 5.33, "LDA": 5.36}, "e33_C_per_m2": {"r²SCAN+rVV10": -1.51, "r²SCAN": -1.37, "PBEsol": -1.44, "LDA": -1.59}, "e31_C_per_m2": {"r²SCAN+rVV10": -1.47, "r²SCAN": -1.7, "PBEsol": -1.43, "LDA": -1.19}, "e32_C_per_m2": {"r²SCAN+rVV10": -1.43, "r²SCAN": -1.42, "PBEsol": -1.38, "LDA": -1.34}, "e15_C_per_m2": {"r²SCAN+rVV10": -0.21, "r²SCAN": -0.26, "PBEsol": -0.21, "LDA": -0.15}, "e24_C_per_m2": {"r²SCAN+rVV10": 0.64, "r²SCAN": 0.63, "PBEsol": 0.69, "LDA": 0.71}, "d33f_pm_per_V": {"r²SCAN+rVV10": -1.64, "r²SCAN": -1.77, "PBEsol": -1.6, "LDA": -1.36}, "C11_C22_C33_GPa": {"r²SCAN+rVV10": [410, 412, 393], "r²SCAN": [390, 411, 397], "PBEsol": [392, 392, 375], "LDA": [428, 411, 386]}, "C23_C13_C12_GPa": {"r²SCAN+rVV10": [132, 120, 160], "r²SCAN": [131, 112, 150], "PBEsol": [128, 119, 155], "LDA": [137, 135, 174]}, "C44_C55_C66_GPa": {"r²SCAN+rVV10": [99, 100, 142], "r²SCAN": [97, 94, 137], "PBEsol": [91, 93, 134], "LDA": [96, 102, 145]}, "gap_eV": {"r²SCAN+rVV10": 2.09, "r²SCAN": 2.08, "PBEsol": 1.72, "LDA": 1.67, "HSE06": 2.76}, "lattice_constants_A": {"r²SCAN+rVV10": [5.228, 5.017, 5.036], "r²SCAN": [5.242, 5.03, 5.052], "PBEsol": [5.225, 5.017, 5.034], "LDA": [5.179, 4.976, 4.988]}, "what_explains_them_in_r²SCAN+rVV10": {"volume_per_cation_site_A3": 33.02, "density_g_per_cm3": 10.561, "by_element": {"Hf": {"coordination": 6.7, "bond_A": 2.13, "bader_charge_e": 2.69, "mean_born_charge_e": 5.17, "shift_against_O_pm_per_MV_per_cm": 0.67, "shift_against_O_pm_per_percent_of_strain": -1.1}, "O": {"coordination": 3.4, "bond_A": 2.129, "bader_charge_e": -1.37, "mean_born_charge_e": -2.63}}, "mean_stress_in_the_plane_GPa": -0.1, "anions'_mean_polar_shift_A": 0.294, "vacancies'_and_guest_anions'_sites": [{"what": "anion vacancy", "bonded_sites": ["Hf", "Hf", "Hf", "Hf"]}], "effective_polar_frequency_per_cm": 314, "ions'_part_of_the_permittivity_33": {"linear": 16.6, "between fields of ±1 MV/cm": 16.6}, "with_the_ions_clamped": {"e33_C_per_m2": 0.63, "C33_GPa": 447}, "ions'_part_of_e33_C_per_m2": {"linear": -2.14, "between strains of ±0.5%": -2.14}}}, "tetragonal (P4₂/nmc)": {"orientation": "It has its fourfold axis at about 55° to the film's normal.", "mean_static_permittivity": {"r²SCAN+rVV10": 78.9, "r²SCAN": 119.0, "PBEsol": 87.5, "LDA": 59.9}, "static_permittivity_normal_to_the_film": {"r²SCAN+rVV10": 91.5, "r²SCAN": 153.3, "PBEsol": 99.7, "LDA": 61.9}, "static_permittivity's_principal_values": {"r²SCAN+rVV10": [16.9, 88.6, 131.0], "r²SCAN": [16.9, 116.6, 223.6], "PBEsol": [18.1, 100.6, 143.7], "LDA": [18.1, 74.6, 87.1]}, "mean_optical_permittivity": {"r²SCAN+rVV10": 4.91, "r²SCAN": 4.88, "PBEsol": 5.35, "LDA": 5.41}, "gap_eV": {"r²SCAN+rVV10": 1.96, "r²SCAN": 1.97, "PBEsol": 1.6, "LDA": 1.51, "HSE06": 2.62}, "lattice_constants_A": {"r²SCAN+rVV10": [5.178, 5.04, 5.042], "r²SCAN": [5.201, 5.052, 5.053], "PBEsol": [5.172, 5.039, 5.04], "LDA": [5.111, 4.998, 4.999]}, "share_of_Hf_and_Zr_with_eight_bonds_of_those_that_vacancies_allow": {"r²SCAN+rVV10": 1.0, "r²SCAN": 1.0, "PBEsol": 1.0, "LDA": 1.0}, "what_explains_them_in_r²SCAN+rVV10": {"angles_deg": [89.7, 90.5, 90.3], "volume_per_cation_site_A3": 32.89, "density_g_per_cm3": 10.602, "by_element": {"Hf": {"coordination": 6.5, "bond_A": 2.138, "bader_charge_e": 2.7, "mean_born_charge_e": 5.23, "shift_against_O_pm_per_MV_per_cm": 4.17}, "O": {"coordination": 3.3, "bond_A": 2.137, "bader_charge_e": -1.37, "mean_born_charge_e": -2.66}}, "mean_stress_in_the_plane_GPa": -0.1, "anions'_mean_tetragonal_shift_along_a_b_c_A": [0.27, 0.0, 0.0], "vacancies'_and_guest_anions'_sites": [{"what": "anion vacancy", "bonded_sites": ["Hf", "Hf", "Hf", "Hf"]}], "effective_polar_frequency_per_cm": 147, "ions'_part_of_the_permittivity_33": {"linear": 105.2, "between fields of ±1 MV/cm": 102.2}}}, "monoclinic (P2₁/c)": {"orientation": "It has its long axis (when stress-free) at about 55° to the film's normal, its twofold axis at about 55° to the film's normal and the normal within its acute angle.", "mean_static_permittivity": {"r²SCAN+rVV10": 23.7, "r²SCAN": 24.7, "PBEsol": 24.0, "LDA": 22.1}, "static_permittivity_normal_to_the_film": {"r²SCAN+rVV10": 19.7, "r²SCAN": 20.3, "PBEsol": 20.5, "LDA": 19.4}, "static_permittivity's_principal_values": {"r²SCAN+rVV10": [15.0, 21.8, 34.3], "r²SCAN": [15.3, 22.6, 36.2], "PBEsol": [15.8, 22.4, 33.8], "LDA": [15.2, 21.0, 30.2]}, "mean_optical_permittivity": {"r²SCAN+rVV10": 4.7, "r²SCAN": 4.68, "PBEsol": 5.11, "LDA": 5.14}, "gap_eV": {"r²SCAN+rVV10": 2.12, "r²SCAN": 2.11, "PBEsol": 1.74, "LDA": 1.67, "HSE06": 2.79}, "lattice_constants_A": {"r²SCAN+rVV10": [5.045, 5.163, 5.382], "r²SCAN": [5.057, 5.174, 5.403], "PBEsol": [5.049, 5.161, 5.381], "LDA": [5.009, 5.122, 5.327]}, "what_explains_them_in_r²SCAN+rVV10": {"angles_deg": [84.7, 88.2, 90.5], "volume_per_cation_site_A3": 34.87, "density_g_per_cm3": 9.998, "by_element": {"Hf": {"coordination": 6.2, "bond_A": 2.113, "bader_charge_e": 2.69, "mean_born_charge_e": 5.16, "shift_against_O_pm_per_MV_per_cm": 0.49}, "O": {"coordination": 3.2, "bond_A": 2.117, "bader_charge_e": -1.37, "mean_born_charge_e": -2.62}}, "mean_stress_in_the_plane_GPa": 2.8, "vacancies'_and_guest_anions'_sites": [{"what": "anion vacancy", "bonded_sites": ["Hf", "Hf", "Hf", "Hf"]}], "effective_polar_frequency_per_cm": 285, "ions'_part_of_the_permittivity_33": {"linear": 12.3, "between fields of ±1 MV/cm": 12.3}}}}, "r²SCAN+rVV10_structure_of_the_polar_phase": {"cell_A": [[10.455, 0.001, 0.002], [-0.004, 10.034, 0.002], [-0.004, 0.001, 10.071]], "fractional_positions": {"Hf": "0.9817 0.9913 0.9982; 0.9828 0.9909 0.5017; 0.0178 0.7572 0.7491; 0.0169 0.7590 0.2496; 0.9834 0.4912 0.0009; 0.9837 0.4905 0.4991; 0.0160 0.2584 0.7503; 0.0161 0.2581 0.2494; 0.7650 0.9902 0.7540; 0.7662 0.9918 0.2501; 0.7361 0.7611 0.9981; 0.7331 0.7589 0.5010; 0.7662 0.4916 0.7498; 0.7664 0.4917 0.2500; 0.7333 0.2596 0.0004; 0.7339 0.2579 0.5004; 0.4835 0.9915 0.0001; 0.4842 0.9911 0.5001; 0.5164 0.7591 0.7498; 0.5170 0.7589 0.2490; 0.4840 0.4920 0.0003; 0.4839 0.4909 0.4996; 0.5167 0.2592 0.7502; 0.5159 0.2590 0.2500; 0.2661 0.9914 0.7494; 0.2661 0.9909 0.2500; 0.2333 0.7587 0.0002; 0.2340 0.7589 0.4995; 0.2668 0.4906 0.7497; 0.2663 0.4912 0.2498; 0.2334 0.2589 0.0002; 0.2337 0.2585 0.4997", "O": "0.8813 0.8542 0.6316; 0.8677 0.8538 0.3752; 0.8828 0.8528 0.1188; 0.9332 0.5915 0.8209; 0.8160 0.5886 0.5675; 0.9349 0.5885 0.3172; 0.8153 0.5890 0.0677; 0.8678 0.3546 0.8747; 0.8829 0.3548 0.6252; 0.8673 0.3542 0.3748; 0.8824 0.3552 0.1251; 0.9338 0.0860 0.8167; 0.8159 0.0880 0.5666; 0.9352 0.0876 0.3177; 0.8156 0.0905 0.0698; 0.6180 0.8958 0.8748; 0.6319 0.8955 0.6246; 0.6176 0.8953 0.3746; 0.6333 0.8961 0.1245; 0.6877 0.6648 0.8150; 0.5654 0.6611 0.5679; 0.6844 0.6613 0.3184; 0.5659 0.6632 0.0655; 0.6179 0.3973 0.8749; 0.6329 0.3955 0.6250; 0.6174 0.3949 0.3749; 0.6322 0.3960 0.1251; 0.6844 0.1628 0.8188; 0.5653 0.1616 0.5681; 0.6843 0.1607 0.3179; 0.5651 0.1619 0.0677; 0.3663 0.8553 0.8748; 0.3826 0.8544 0.6248; 0.3677 0.8544 0.3746; 0.3827 0.8549 0.1247; 0.4356 0.5886 0.8173; 0.3155 0.5883 0.5672; 0.4349 0.5886 0.3171; 0.3160 0.5891 0.0679; 0.3676 0.3546 0.8749; 0.3828 0.3544 0.6246; 0.3672 0.3548 0.3748; 0.3824 0.3549 0.1249; 0.4345 0.0887 0.8176; 0.3156 0.0885 0.5680; 0.4345 0.0888 0.3180; 0.3154 0.0888 0.0678; 0.1130 0.8927 0.8750; 0.1329 0.8952 0.6247; 0.1173 0.8955 0.3752; 0.1326 0.8955 0.1249; 0.1858 0.6605 0.8179; 0.0653 0.6612 0.5666; 0.1844 0.6617 0.3174; 0.0666 0.6604 0.0690; 0.1171 0.3955 0.8746; 0.1326 0.3948 0.6249; 0.1174 0.3950 0.3746; 0.1327 0.3955 0.1250; 0.1838 0.1604 0.8182; 0.0657 0.1608 0.5681; 0.1846 0.1614 0.3173; 0.0645 0.1628 0.0663"}}, "notes_on_the_results": {"doubts": ["The methods disagree widely on the tetragonal phase's mean static permittivity: from 59.9 to 119.0.", "In every method the monoclinic cell lies 25 to 28% of the way from the pure phase to the tetragonal phase, so its permittivity can be far from an undistorted one's."]}, "run_times": ["one phase's search with PET-MAD, and its r²SCAN+rVV10 relaxations in our DFT code, 3 runs (96 atoms): 83 to 106 s each on 4 vCPUs (AMD EPYC).", "r²SCAN+rVV10 single points in our DFT code with a vacancy on each distinct site, and relaxations with steps from PET-MAD, 3 runs (95 atoms): 320 to 441 s each on 4 vCPUs (AMD EPYC).", "one phase's r²SCAN+rVV10 relaxations in our DFT code as a clamped film, with starts and steps from PET-MAD, 3 runs (95 atoms): 377 to 2,217 s each on 8 vCPUs (AMD EPYC, Intel Xeon).", "r²SCAN+rVV10 relaxations and responses to fields and strains, for 3 phases, in our DFT code (95 atoms): 8,388 s on 16 vCPUs (Intel Xeon).", "the phases relaxed again in r²SCAN, in our DFT code, with steps from PET-MAD (95 atoms): 732 s on 8 vCPUs (Intel Xeon).", "r²SCAN relaxations and responses to fields and strains, for 3 phases, in our DFT code (95 atoms): 2,226 s on 16 vCPUs (AMD EPYC).", "the phases relaxed again in PBEsol, in our DFT code, with steps from PET-MAD (95 atoms): 421 s on 8 vCPUs (AMD EPYC).", "PBEsol relaxations and responses to fields and strains, for 3 phases, in our DFT code (95 atoms): 1,370 s on 16 vCPUs (AMD EPYC).", "the phases relaxed again in LDA, in our DFT code, with steps from PET-MAD (95 atoms): 505 s on 8 vCPUs (Intel Xeon).", "LDA relaxations and responses to fields and strains, for 3 phases, in our DFT code (95 atoms): 2,440 s on 16 vCPUs (AMD EPYC 9755).", "HSE06 single points in our DFT code, with a search for lower electronic states (95 atoms): 30 s on one H100."]}